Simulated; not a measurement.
{"material": "amorphous Si₃N₄ on 4H-SiC", "family": "amorphous insulators on GaN and silicon carbide", "design": {"channel": "4H-SiC", "host": "Si", "guest": "Si", "share": 0.4, "nitrogen": 1}, "what": "one periodic stack of amorphous Si₃N₄ and 4H-SiC(0001), with two interfaces", "formula": "C120H24N80Si174", "method": "Quenched from the melt with the learned potential PET-MAD, and partly relaxed in r²SCAN with the channel's inner planes held. The barriers use this stack's line-up, HSE06 edges for the channel, and dielectric-dependent PBE0 edges for the vibrating glass. The channel is two mirrored halves, whose backs are capped with hydrogen and face each other across a gap.", "check_against_measurements": {"summary": "Barriers for holes were compared with 18 photoemission values from three groups, mostly of simple oxides on GaN. A change of insulator within one group's values was 0.63 eV off, against 1.03 eV for predicting no change, but among the metal oxides alone it was hardly better than predicting no change. Barriers for electrons failed the same check (1.6 eV off, no better than no change), and oxynitrides, the interface's own dipole and the other properties are unchecked.", "properties": {"barrier for holes": {"bar": "missed, with an error in a change of 0.63 eV, where 0.5 was allowed and predicting no change gives 1.03", "least_change_taken_as_resolved": "0.65 eV"}}, "failed": {"barrier for electrons": "an error in a change of 1.63 eV, against a bar of 0.50 and 1.60 for predicting no change"}}, "known_limit": "Against 12 measured cases on GaN and SiC, ten of this method's conduction edges were within about 0.8 eV, as often high as low. MgO's was about 3 eV too low, and that of an oxide of Al and Ti 1.5 eV too high. So a change in the barrier for electrons between insulators was no better than predicting none.", "caveats": ["By our own rule, a cell is partly crystallised if its cations' strongest Bragg peak is over half a perfect crystal's. Glassy ones have 0.15 to 0.4 of it, and some lie between.", "The hybrid's gaps of these glasses can miss those of real films by about 2 eV either way. Silica's is 9.9 eV against a measured 8.9 (Afanas'ev and Stesmans, 2000), and MgO's barriers on GaN are 2.3 eV for holes and 0.1 for electrons, against a measured 1.2 and 2.8 (Supardan and colleagues, 2019)."], "quench_ps": 13.8, "partly_crystallised": false, "strongest_bragg_peak_of_the_cations": 0.328, "barriers_ev": {"electrons": 0.86, "holes": 0.658}, "r2scan_gap_at_one_k_point_ev": 1.981, "largest_force_left_ev_angstrom": 0.098, "structure_from_learned_potential": {"lattice_angstrom": [[9.228, 5.328, 0.0], [-9.228, 5.328, 0.0], [0.0, 0.0, 44.578]], "sites_fractional": [["Si", 0.9932, 0.5033, 0.6152], ["Si", 0.1687, 0.844, 0.6154], ["Si", 0.0051, 0.008, 0.6129], ["Si", 0.17, 0.3468, 0.6133], ["Si", 0.3315, 0.6771, 0.6154], ["Si", 0.3364, 0.1784, 0.6153], ["Si", 0.5003, 0.5153, 0.614], ["Si", 0.6751, 0.8447, 0.6142], ["Si", 0.5036, 0.0048, 0.6191], ["Si", 0.6619, 0.3359, 0.6168], ["Si", 0.8297, 0.6684, 0.6152], ["Si", 0.8385, 0.173, 0.6143], ["C", 0.1634, 0.6729, 0.6017], ["C", 0.3388, 0.0089, 0.6016], ["C", 0.1702, 0.1762, 0.6002], ["C", 0.3343, 0.5111, 0.5995], ["C", 0.5029, 0.8404, 0.6021], ["C", 0.5009, 0.3434, 0.6016], ["C", 0.6697, 0.6757, 0.5998], ["C", 0.8379, 0.0083, 0.5994], ["C", 0.667, 0.1702, 0.6031], ["C", 0.8288, 0.5022, 0.6009], ["C", 0.9996, 0.8367, 0.6011], ["C", 1.0, 0.3405, 0.5998], ["Si", 0.1659, 0.6676, 0.5588], ["Si", 0.335, 0.0016, 0.5591], ["Si", 0.1676, 0.1683, 0.5581], ["Si", 0.3336, 0.5022, 0.5578], ["Si", 0.5002, 0.8347, 0.559], ["Si", 0.5002, 0.3349, 0.5587], ["Si", 0.6672, 0.6681, 0.558], ["Si", 0.834, 0.0012, 0.5577], ["Si", 0.6658, 0.1667, 0.5593], ["Si", 0.8322, 0.4999, 0.5585], ["Si", 0.9999, 0.8333, 0.5585], ["Si", 0.9997, 0.3345, 0.558], ["C", 0.1667, 0.5, 0.5443], ["C", 0.3333, 0.8333, 0.5443], ["C", 0.1667, 1.0, 0.5443], ["C", 0.3333, 0.3333, 0.5443], ["C", 0.5, 0.6667, 0.5443], ["C", 0.5, 0.1667, 0.5443], ["C", 0.6667, 0.5, 0.5443], ["C", 0.8333, 0.8333, 0.5443], ["C", 0.6667, 1.0, 0.5443], ["C", 0.8333, 0.3333, 0.5443], ["C", 0.0, 0.6667, 0.5443], ["C", 0.0, 0.1667, 0.5443], ["Si", 0.1667, 0.5, 0.5018], ["Si", 0.3333, 0.8333, 0.5018], ["Si", 0.1667, 1.0, 0.5018], ["Si", 0.3333, 0.3333, 0.5018], ["Si", 0.5, 0.6667, 0.5018], ["Si", 0.5, 0.1667, 0.5018], ["Si", 0.6667, 0.5, 0.5018], ["Si", 0.8333, 0.8333, 0.5018], ["Si", 0.6667, 1.0, 0.5018], ["Si", 0.8333, 0.3333, 0.5018], ["Si", 0.0, 0.6667, 0.5018], ["Si", 0.0, 0.1667, 0.5018], ["C", 0.1667, 0.6667, 0.4876], ["C", 0.3333, 0.0, 0.4876], ["C", 0.1667, 0.1667, 0.4876], ["C", 0.3333, 0.5, 0.4876], ["C", 0.5, 0.8333, 0.4876], ["C", 0.5, 0.3333, 0.4876], ["C", 0.6667, 0.6667, 0.4876], ["C", 0.8333, 0.0, 0.4876], ["C", 0.6667, 0.1667, 0.4876], ["C", 0.8333, 0.5, 0.4876], ["C", 0.0, 0.8333, 0.4876], ["C", 0.0, 0.3333, 0.4876], ["Si", 0.1667, 0.6667, 0.4453], ["Si", 0.3333, 0.0, 0.4453], ["Si", 0.1667, 0.1667, 0.4453], ["Si", 0.3333, 0.5, 0.4453], ["Si", 0.5, 0.8333, 0.4453], ["Si", 0.5, 0.3333, 0.4453], ["Si", 0.6667, 0.6667, 0.4453], ["Si", 0.8333, 0.0, 0.4453], ["Si", 0.6667, 0.1667, 0.4453], ["Si", 0.8333, 0.5, 0.4453], ["Si", 0.0, 0.8333, 0.4453], ["Si", 0.0, 0.3333, 0.4453], ["C", 1.0, 0.5, 0.4313], ["C", 0.1667, 0.8333, 0.4313], ["C", 0.0, 0.0, 0.4313], ["C", 0.1667, 0.3333, 0.4313], ["C", 0.3333, 0.6667, 0.4313], ["C", 0.3333, 0.1667, 0.4313], ["C", 0.5, 0.5, 0.4313], ["C", 0.6667, 0.8333, 0.4313], ["C", 0.5, 1.0, 0.4313], ["C", 0.6667, 0.3333, 0.4313], ["C", 0.8333, 0.6667, 0.4313], ["C", 0.8333, 0.1667, 0.4313], ["Si", 1.0, 0.5, 0.3888], ["Si", 0.1667, 0.8333, 0.3888], ["Si", 0.0, 0.0, 0.3888], ["Si", 0.1667, 0.3333, 0.3888], ["Si", 0.3333, 0.6667, 0.3888], ["Si", 0.3333, 0.1667, 0.3888], ["Si", 0.5, 0.5, 0.3888], ["Si", 0.6667, 0.8333, 0.3888], ["Si", 0.5, 1.0, 0.3888], ["Si", 0.6667, 0.3333, 0.3888], ["Si", 0.8333, 0.6667, 0.3888], ["Si", 0.8333, 0.1667, 0.3888], ["C", 0.1667, 0.6667, 0.3747], ["C", 0.3333, 0.0, 0.3747], ["C", 0.1667, 0.1667, 0.3747], ["C", 0.3333, 0.5, 0.3747], ["C", 0.5, 0.8333, 0.3747], ["C", 0.5, 0.3333, 0.3747], ["C", 0.6667, 0.6667, 0.3747], ["C", 0.8333, 0.0, 0.3747], ["C", 0.6667, 0.1667, 0.3747], ["C", 0.8333, 0.5, 0.3747], ["C", 0.0, 0.8333, 0.3747], ["C", 0.0, 0.3333, 0.3747], ["H", 0.1667, 0.6667, 0.3507], ["H", 0.3333, 0.0, 0.3507], ["H", 0.1667, 0.1667, 0.3507], ["H", 0.3333, 0.5, 0.3507], ["H", 0.5, 0.8333, 0.3507], ["H", 0.5, 0.3333, 0.3507], ["H", 0.6667, 0.6667, 0.3507], ["H", 0.8333, 0.0, 0.3507], ["H", 0.6667, 0.1667, 0.3507], ["H", 0.8333, 0.5, 0.3507], ["H", 0.0, 0.8333, 0.3507], ["H", 0.0, 0.3333, 0.3507], ["Si", 0.0124, 0.5027, 0.9993], ["Si", 0.1669, 0.8276, 0.0006], ["Si", 0.993, 0.9906, 1.0], ["Si", 0.1732, 0.3303, 0.0003], ["Si", 0.3411, 0.6761, 0.9974], ["Si", 0.3281, 0.1572, 0.0003], ["Si", 0.4997, 0.493, 0.9979], ["Si", 0.6659, 0.8321, 0.0016], ["Si", 0.5107, 0.0075, 0.9993], ["Si", 0.6701, 0.3334, 0.0008], ["Si", 0.831, 0.661, 0.0005], ["Si", 0.8421, 0.1727, 0.9995], ["C", 0.1731, 0.6674, 0.0143], ["C", 0.3366, 0.9967, 0.0134], ["C", 0.1635, 0.1601, 0.0146], ["C", 0.3383, 0.5034, 0.0118], ["C", 0.5029, 0.8369, 0.0141], ["C", 0.4984, 0.3281, 0.0139], ["C", 0.6644, 0.6622, 0.0143], ["C", 0.8339, 0.0009, 0.0139], ["C", 0.6739, 0.1703, 0.0145], ["C", 0.8398, 0.4995, 0.0135], ["C", 0.9994, 0.8284, 0.0147], ["C", 0.0078, 0.3347, 0.0141], ["Si", 0.168, 0.6668, 0.0564], ["Si", 0.3342, 0.9996, 0.0561], ["Si", 0.1656, 0.1653, 0.0566], ["Si", 0.3348, 0.5014, 0.0555], ["Si", 0.4998, 0.8337, 0.0564], ["Si", 0.4994, 0.3325, 0.0563], ["Si", 0.6655, 0.6652, 0.0565], ["Si", 0.8338, 0.0007, 0.0564], ["Si", 0.6679, 0.1672, 0.0566], ["Si", 0.8349, 0.5002, 0.0562], ["Si", 0.9998, 0.8324, 0.0566], ["Si", 0.0014, 0.3336, 0.0564], ["C", 0.1667, 0.5, 0.0705], ["C", 0.3333, 0.8333, 0.0705], ["C", 0.1667, 1.0, 0.0705], ["C", 0.3333, 0.3333, 0.0705], ["C", 0.5, 0.6667, 0.0705], ["C", 0.5, 0.1667, 0.0705], ["C", 0.6667, 0.5, 0.0705], ["C", 0.8333, 0.8333, 0.0705], ["C", 0.6667, 1.0, 0.0705], ["C", 0.8333, 0.3333, 0.0705], ["C", 0.0, 0.6667, 0.0705], ["C", 0.0, 0.1667, 0.0705], ["Si", 0.1667, 0.5, 0.113], ["Si", 0.3333, 0.8333, 0.113], ["Si", 0.1667, 1.0, 0.113], ["Si", 0.3333, 0.3333, 0.113], ["Si", 0.5, 0.6667, 0.113], ["Si", 0.5, 0.1667, 0.113], ["Si", 0.6667, 0.5, 0.113], ["Si", 0.8333, 0.8333, 0.113], ["Si", 0.6667, 1.0, 0.113], ["Si", 0.8333, 0.3333, 0.113], ["Si", 0.0, 0.6667, 0.113], ["Si", 0.0, 0.1667, 0.113], ["C", 0.1667, 0.6667, 0.1271], ["C", 0.3333, 0.0, 0.1271], ["C", 0.1667, 0.1667, 0.1271], ["C", 0.3333, 0.5, 0.1271], ["C", 0.5, 0.8333, 0.1271], ["C", 0.5, 0.3333, 0.1271], ["C", 0.6667, 0.6667, 0.1271], ["C", 0.8333, 0.0, 0.1271], ["C", 0.6667, 0.1667, 0.1271], ["C", 0.8333, 0.5, 0.1271], ["C", 0.0, 0.8333, 0.1271], ["C", 0.0, 0.3333, 0.1271], ["Si", 0.1667, 0.6667, 0.1695], ["Si", 0.3333, 0.0, 0.1695], ["Si", 0.1667, 0.1667, 0.1695], ["Si", 0.3333, 0.5, 0.1695], ["Si", 0.5, 0.8333, 0.1695], ["Si", 0.5, 0.3333, 0.1695], ["Si", 0.6667, 0.6667, 0.1695], ["Si", 0.8333, 0.0, 0.1695], ["Si", 0.6667, 0.1667, 0.1695], ["Si", 0.8333, 0.5, 0.1695], ["Si", 0.0, 0.8333, 0.1695], ["Si", 0.0, 0.3333, 0.1695], ["C", 1.0, 0.5, 0.1834], ["C", 0.1667, 0.8333, 0.1834], ["C", 0.0, 0.0, 0.1834], ["C", 0.1667, 0.3333, 0.1834], ["C", 0.3333, 0.6667, 0.1834], ["C", 0.3333, 0.1667, 0.1834], ["C", 0.5, 0.5, 0.1834], ["C", 0.6667, 0.8333, 0.1834], ["C", 0.5, 1.0, 0.1834], ["C", 0.6667, 0.3333, 0.1834], ["C", 0.8333, 0.6667, 0.1834], ["C", 0.8333, 0.1667, 0.1834], ["Si", 1.0, 0.5, 0.2259], ["Si", 0.1667, 0.8333, 0.2259], ["Si", 0.0, 0.0, 0.2259], ["Si", 0.1667, 0.3333, 0.2259], ["Si", 0.3333, 0.6667, 0.2259], ["Si", 0.3333, 0.1667, 0.2259], ["Si", 0.5, 0.5, 0.2259], ["Si", 0.6667, 0.8333, 0.2259], ["Si", 0.5, 1.0, 0.2259], ["Si", 0.6667, 0.3333, 0.2259], ["Si", 0.8333, 0.6667, 0.2259], ["Si", 0.8333, 0.1667, 0.2259], ["C", 0.1667, 0.6667, 0.2401], ["C", 0.3333, 0.0, 0.2401], ["C", 0.1667, 0.1667, 0.2401], ["C", 0.3333, 0.5, 0.2401], ["C", 0.5, 0.8333, 0.2401], ["C", 0.5, 0.3333, 0.2401], ["C", 0.6667, 0.6667, 0.2401], ["C", 0.8333, 0.0, 0.2401], ["C", 0.6667, 0.1667, 0.2401], ["C", 0.8333, 0.5, 0.2401], ["C", 0.0, 0.8333, 0.2401], ["C", 0.0, 0.3333, 0.2401], ["H", 0.1667, 0.6667, 0.2641], ["H", 0.3333, 0.0, 0.2641], ["H", 0.1667, 0.1667, 0.2641], ["H", 0.3333, 0.5, 0.2641], ["H", 0.5, 0.8333, 0.2641], ["H", 0.5, 0.3333, 0.2641], ["H", 0.6667, 0.6667, 0.2641], ["H", 0.8333, 0.0, 0.2641], ["H", 0.6667, 0.1667, 0.2641], ["H", 0.8333, 0.5, 0.2641], ["H", 0.0, 0.8333, 0.2641], ["H", 0.0, 0.3333, 0.2641], ["Si", 0.5745, 0.0515, 0.8907], ["N", 0.1462, 0.0197, 0.7052], ["N", 0.8614, 0.2116, 0.9603], ["N", 0.6629, 0.8305, 0.9629], ["Si", 0.6283, 0.7179, 0.8324], ["Si", 0.3224, 0.3005, 0.9463], ["Si", 0.288, 0.095, 0.8919], ["N", 0.6441, 0.7044, 0.7033], ["N", 0.9111, 0.4794, 0.8712], ["Si", 0.2198, 0.7273, 0.7401], ["N", 0.8794, 0.346, 0.8116], ["N", 0.1144, 0.5453, 0.7342], ["N", 0.4946, 0.9821, 0.6586], ["N", 0.5619, 0.9201, 0.7157], ["N", 0.6731, 0.8661, 0.7588], ["Si", 0.2585, 0.4349, 0.8298], ["N", 0.2769, 0.8362, 0.7085], ["Si", 0.7378, 0.3727, 0.887], ["Si", 0.3163, 0.833, 0.6703], ["Si", 0.0273, 0.9466, 0.8841], ["N", 0.055, 0.3451, 0.9096], ["N", 0.0641, 0.732, 0.7523], ["N", 0.6281, 0.4255, 0.806], ["N", 0.3842, 0.0685, 0.8183], ["N", 0.7361, 0.7576, 0.912], ["N", 0.1267, 0.3119, 0.8036], ["N", 0.7758, 0.7758, 0.8081], ["N", 0.9713, 0.9469, 0.9612], ["Si", 0.8753, 0.1995, 0.7195], ["Si", 0.7213, 0.8879, 0.8931], ["N", 0.7136, 0.4947, 0.9083], ["N", 0.4964, 0.558, 0.6516], ["N", 0.7985, 0.6399, 0.654], ["N", 0.9014, 0.207, 0.8577], ["Si", 0.5572, 0.4237, 0.8404], ["N", 0.1751, 0.3871, 0.6509], ["N", 0.81, 0.4405, 0.7602], ["N", 0.2691, 0.0008, 0.7576], ["N", 0.7932, 0.646, 0.962], ["Si", 0.4194, 0.12, 0.7785], ["Si", 0.5402, 0.9178, 0.7551], ["N", 0.3559, 0.2667, 0.7842], ["N", 0.6497, 0.3352, 0.6563], ["N", 0.1499, 0.4719, 0.8531], ["N", 0.3002, 0.481, 0.7611], ["Si", 0.6972, 0.2269, 0.7525], ["N", 0.8308, 0.5195, 0.7082], ["N", 0.144, 0.9695, 0.9127], ["N", 0.4213, 0.0599, 0.8831], ["N", 0.4909, 0.4495, 0.9584], ["Si", 0.8119, 0.4929, 0.6697], ["N", 0.3365, 0.5085, 0.7044], ["Si", 0.6685, 0.4408, 0.7299], ["N", 0.5556, 0.0284, 0.9606], ["Si", 0.4855, 0.2647, 0.6771], ["N", 0.178, 0.3231, 0.961], ["N", 0.8385, 0.06, 0.8054], ["N", 0.3527, 0.542, 0.899], ["N", 0.0583, 0.5129, 0.961], ["N", 0.4444, 0.1185, 0.7016], ["Si", 0.761, 0.0486, 0.8398], ["N", 0.8675, 0.0226, 0.7072], ["Si", 0.8195, 0.9159, 0.7826], ["Si", 0.9361, 0.2406, 0.7929], ["N", 0.3566, 0.7244, 0.9581], ["Si", 0.0595, 0.6786, 0.8735], ["Si", 0.6687, 0.6861, 0.666], ["Si", 0.366, 0.4091, 0.8851], ["N", 0.5637, 0.0695, 0.7718], ["Si", 0.3883, 0.634, 0.7794], ["N", 0.9559, 0.4727, 0.654], ["N", 0.3294, 0.1812, 0.6545], ["N", 0.9303, 0.761, 0.8713], ["Si", 0.0898, 0.8868, 0.77], ["Si", 0.288, 0.0008, 0.7191], ["N", 0.7187, 0.8591, 0.6526], ["Si", 0.7542, 0.6464, 0.8872], ["Si", 0.9564, 0.5565, 0.7376], ["N", 0.6021, 0.3127, 0.8591], ["N", 0.1875, 0.7946, 0.8513], ["N", 0.6999, 0.8735, 0.8549], ["Si", 0.5044, 0.5344, 0.7166], ["N", 0.318, 0.683, 0.6552], ["N", 0.2889, 0.1346, 0.9619], ["N", 0.6764, 0.3359, 0.9617], ["Si", 0.9598, 0.3875, 0.8464], ["Si", 0.1811, 0.6836, 0.9441], ["N", 0.557, 0.2737, 0.7538], ["N", 0.0771, 0.9001, 0.808], ["Si", 0.1773, 0.4226, 0.7264], ["Si", 0.2282, 0.3034, 0.7735], ["Si", 0.3312, 0.5331, 0.6665], ["N", 0.5891, 0.5338, 0.7502], ["N", 0.6361, 0.5941, 0.857], ["Si", 0.699, 0.1986, 0.9469], ["N", 0.6164, 0.0626, 0.8523], ["Si", 0.798, 0.8018, 0.9488], ["Si", 0.1387, 0.9657, 0.9498], ["N", 0.87, 0.1712, 0.6529], ["N", 0.0181, 0.0143, 0.652], ["Si", 0.81, 0.4594, 0.7995], ["N", 0.9141, 0.0193, 0.8961], ["Si", 0.0373, 0.3471, 0.9482], ["N", 0.0239, 0.3239, 0.7017], ["N", 0.1313, 0.2369, 0.7411], ["Si", 0.1889, 0.518, 0.8918], ["N", 0.1856, 0.8696, 0.6543], ["N", 0.1728, 0.0505, 0.8606], ["N", 0.7183, 0.2004, 0.7124], ["Si", 0.5252, 0.3935, 0.7749], ["Si", 0.2115, 0.9463, 0.8344], ["Si", 0.9597, 0.1926, 0.8907], ["N", 0.3708, 0.7682, 0.7638], ["Si", 0.6879, 0.8659, 0.7196], ["Si", 0.1691, 0.0205, 0.6668], ["N", 0.867, 0.2197, 0.7572], ["Si", 0.0381, 0.0602, 0.7279], ["N", 0.1521, 0.6507, 0.9055], ["N", 0.967, 0.9449, 0.7587], ["Si", 0.665, 0.4795, 0.9462], ["Si", 0.5331, 0.8644, 0.9466], ["Si", 0.5042, 0.1304, 0.8471], ["N", 0.9199, 0.6079, 0.8164], ["Si", 0.0064, 0.3452, 0.6652], ["Si", 0.919, 0.7555, 0.8219], ["N", 0.1556, 0.819, 0.9615], ["N", 0.3364, 0.2694, 0.9075], ["N", 0.7024, 0.216, 0.9079], ["N", 0.5378, 0.4073, 0.701], ["N", 0.4468, 0.6246, 0.8143], ["N", 0.3699, 0.3777, 0.8475], ["Si", 0.5662, 0.0593, 0.6944], ["N", 0.591, 0.9175, 0.9093], ["Si", 0.8696, 0.017, 0.6658]]}, "structure_after_r2scan": {"lattice_angstrom": [[9.228, 5.328, 0.0], [-9.228, 5.328, 0.0], [0.0, 0.0, 44.578]], "sites_fractional": [["Si", 0.9913, 0.4997, 0.6152], ["Si", 0.167, 0.8408, 0.615], ["Si", 0.0029, 0.0045, 0.6127], ["Si", 0.1676, 0.3431, 0.6132], ["Si", 0.3296, 0.6734, 0.6151], ["Si", 0.3339, 0.1743, 0.615], ["Si", 0.4978, 0.5111, 0.6138], ["Si", 0.6725, 0.8406, 0.614], ["Si", 0.5011, 0.0008, 0.6186], ["Si", 0.6597, 0.332, 0.6166], ["Si", 0.8276, 0.6647, 0.6151], ["Si", 0.8363, 0.1692, 0.614], ["C", 0.1616, 0.6697, 0.6017], ["C", 0.3368, 0.0058, 0.6013], ["C", 0.168, 0.1731, 0.6002], ["C", 0.3323, 0.5076, 0.5994], ["C", 0.5009, 0.837, 0.6019], ["C", 0.4991, 0.3401, 0.6015], ["C", 0.6675, 0.672, 0.5997], ["C", 0.8357, 0.0048, 0.5993], ["C", 0.6655, 0.1674, 0.6028], ["C", 0.8273, 0.4993, 0.6008], ["C", 0.9976, 0.8336, 0.601], ["C", 0.9982, 0.3375, 0.5997], ["Si", 0.1655, 0.667, 0.5587], ["Si", 0.3348, 0.0011, 0.5589], ["Si", 0.1672, 0.1679, 0.558], ["Si", 0.3333, 0.5016, 0.5578], ["Si", 0.5, 0.8339, 0.5589], ["Si", 0.4999, 0.3344, 0.5587], ["Si", 0.6669, 0.6675, 0.5579], ["Si", 0.8337, 0.0007, 0.5576], ["Si", 0.6657, 0.1662, 0.5592], ["Si", 0.832, 0.4995, 0.5585], ["Si", 0.9994, 0.8326, 0.5584], ["Si", 0.9995, 0.3341, 0.5579], ["C", 0.1667, 0.5, 0.5443], ["C", 0.3333, 0.8333, 0.5443], ["C", 0.1667, 1.0, 0.5443], ["C", 0.3333, 0.3333, 0.5443], ["C", 0.5, 0.6667, 0.5443], ["C", 0.5, 0.1667, 0.5443], ["C", 0.6667, 0.5, 0.5443], ["C", 0.8333, 0.8333, 0.5443], ["C", 0.6667, 1.0, 0.5443], ["C", 0.8333, 0.3333, 0.5443], ["C", 0.0, 0.6667, 0.5443], ["C", 0.0, 0.1667, 0.5443], ["Si", 0.1667, 0.5, 0.5018], ["Si", 0.3333, 0.8333, 0.5018], ["Si", 0.1667, 1.0, 0.5018], ["Si", 0.3333, 0.3333, 0.5018], ["Si", 0.5, 0.6667, 0.5018], ["Si", 0.5, 0.1667, 0.5018], ["Si", 0.6667, 0.5, 0.5018], ["Si", 0.8333, 0.8333, 0.5018], ["Si", 0.6667, 1.0, 0.5018], ["Si", 0.8333, 0.3333, 0.5018], ["Si", 0.0, 0.6667, 0.5018], ["Si", 0.0, 0.1667, 0.5018], ["C", 0.1667, 0.6667, 0.4876], ["C", 0.3333, 0.0, 0.4876], ["C", 0.1667, 0.1667, 0.4876], ["C", 0.3333, 0.5, 0.4876], ["C", 0.5, 0.8333, 0.4876], ["C", 0.5, 0.3333, 0.4876], ["C", 0.6667, 0.6667, 0.4876], ["C", 0.8333, 0.0, 0.4876], ["C", 0.6667, 0.1667, 0.4876], ["C", 0.8333, 0.5, 0.4876], ["C", 0.0, 0.8333, 0.4876], ["C", 0.0, 0.3333, 0.4876], ["Si", 0.1667, 0.6667, 0.4453], ["Si", 0.3333, 0.0, 0.4453], ["Si", 0.1667, 0.1667, 0.4453], ["Si", 0.3333, 0.5, 0.4453], ["Si", 0.5, 0.8333, 0.4453], ["Si", 0.5, 0.3333, 0.4453], ["Si", 0.6667, 0.6667, 0.4453], ["Si", 0.8333, 0.0, 0.4453], ["Si", 0.6667, 0.1667, 0.4453], ["Si", 0.8333, 0.5, 0.4453], ["Si", 0.0, 0.8333, 0.4453], ["Si", 0.0, 0.3333, 0.4453], ["C", 1.0, 0.5, 0.4313], ["C", 0.1667, 0.8333, 0.4313], ["C", 0.0, 0.0, 0.4313], ["C", 0.1667, 0.3333, 0.4313], ["C", 0.3333, 0.6667, 0.4313], ["C", 0.3333, 0.1667, 0.4313], ["C", 0.5, 0.5, 0.4313], ["C", 0.6667, 0.8333, 0.4313], ["C", 0.5, 1.0, 0.4313], ["C", 0.6667, 0.3333, 0.4313], ["C", 0.8333, 0.6667, 0.4313], ["C", 0.8333, 0.1667, 0.4313], ["Si", 1.0, 0.5, 0.3888], ["Si", 0.1667, 0.8333, 0.3888], ["Si", 0.0, 0.0, 0.3888], ["Si", 0.1667, 0.3333, 0.3888], ["Si", 0.3333, 0.6667, 0.3888], ["Si", 0.3333, 0.1667, 0.3888], ["Si", 0.5, 0.5, 0.3888], ["Si", 0.6667, 0.8333, 0.3888], ["Si", 0.5, 1.0, 0.3888], ["Si", 0.6667, 0.3333, 0.3888], ["Si", 0.8333, 0.6667, 0.3888], ["Si", 0.8333, 0.1667, 0.3888], ["C", 0.1667, 0.6667, 0.3747], ["C", 0.3333, 0.0, 0.3747], ["C", 0.1667, 0.1667, 0.3747], ["C", 0.3333, 0.5, 0.3747], ["C", 0.5, 0.8333, 0.3747], ["C", 0.5, 0.3333, 0.3747], ["C", 0.6667, 0.6667, 0.3747], ["C", 0.8333, 0.0, 0.3747], ["C", 0.6667, 0.1667, 0.3747], ["C", 0.8333, 0.5, 0.3747], ["C", 0.0, 0.8333, 0.3747], ["C", 0.0, 0.3333, 0.3747], ["H", 0.1667, 0.6667, 0.3507], ["H", 0.3333, 0.0, 0.3507], ["H", 0.1667, 0.1667, 0.3507], ["H", 0.3333, 0.5, 0.3507], ["H", 0.5, 0.8333, 0.3507], ["H", 0.5, 0.3333, 0.3507], ["H", 0.6667, 0.6667, 0.3507], ["H", 0.8333, 0.0, 0.3507], ["H", 0.6667, 0.1667, 0.3507], ["H", 0.8333, 0.5, 0.3507], ["H", 0.0, 0.8333, 0.3507], ["H", 0.0, 0.3333, 0.3507], ["Si", 0.0093, 0.4984, 0.9993], ["Si", 0.1642, 0.823, 0.0007], ["Si", 0.9897, 0.9864, 0.9999], ["Si", 0.1701, 0.3265, 0.0003], ["Si", 0.3382, 0.6719, 0.9975], ["Si", 0.3252, 0.1533, 0.0006], ["Si", 0.4963, 0.4886, 0.998], ["Si", 0.6634, 0.8289, 0.0016], ["Si", 0.5078, 0.0034, 0.9994], ["Si", 0.6672, 0.3291, 0.001], ["Si", 0.828, 0.6571, 0.0002], ["Si", 0.8391, 0.1689, 0.9996], ["C", 0.1704, 0.6633, 0.0144], ["C", 0.3342, 0.9929, 0.0135], ["C", 0.1611, 0.1573, 0.0147], ["C", 0.3354, 0.4998, 0.0119], ["C", 0.5004, 0.8333, 0.0143], ["C", 0.4965, 0.325, 0.0141], ["C", 0.6624, 0.6595, 0.0143], ["C", 0.8315, 0.9978, 0.0139], ["C", 0.6712, 0.1666, 0.0146], ["C", 0.8372, 0.496, 0.0134], ["C", 0.9975, 0.8253, 0.0146], ["C", 0.005, 0.3311, 0.0143], ["Si", 0.1676, 0.6661, 0.0565], ["Si", 0.3338, 0.9988, 0.0562], ["Si", 0.1649, 0.1647, 0.0566], ["Si", 0.3343, 0.5009, 0.0556], ["Si", 0.4994, 0.8331, 0.0565], ["Si", 0.4991, 0.3318, 0.0564], ["Si", 0.665, 0.6647, 0.0564], ["Si", 0.8336, 0.0004, 0.0564], ["Si", 0.6675, 0.1666, 0.0567], ["Si", 0.8347, 0.4998, 0.0562], ["Si", 0.9994, 0.8317, 0.0566], ["Si", 0.001, 0.333, 0.0565], ["C", 0.1667, 0.5, 0.0705], ["C", 0.3333, 0.8333, 0.0705], ["C", 0.1667, 1.0, 0.0705], ["C", 0.3333, 0.3333, 0.0705], ["C", 0.5, 0.6667, 0.0705], ["C", 0.5, 0.1667, 0.0705], ["C", 0.6667, 0.5, 0.0705], ["C", 0.8333, 0.8333, 0.0705], ["C", 0.6667, 1.0, 0.0705], ["C", 0.8333, 0.3333, 0.0705], ["C", 0.0, 0.6667, 0.0705], ["C", 0.0, 0.1667, 0.0705], ["Si", 0.1667, 0.5, 0.113], ["Si", 0.3333, 0.8333, 0.113], ["Si", 0.1667, 1.0, 0.113], ["Si", 0.3333, 0.3333, 0.113], ["Si", 0.5, 0.6667, 0.113], ["Si", 0.5, 0.1667, 0.113], ["Si", 0.6667, 0.5, 0.113], ["Si", 0.8333, 0.8333, 0.113], ["Si", 0.6667, 1.0, 0.113], ["Si", 0.8333, 0.3333, 0.113], ["Si", 0.0, 0.6667, 0.113], ["Si", 0.0, 0.1667, 0.113], ["C", 0.1667, 0.6667, 0.1271], ["C", 0.3333, 0.0, 0.1271], ["C", 0.1667, 0.1667, 0.1271], ["C", 0.3333, 0.5, 0.1271], ["C", 0.5, 0.8333, 0.1271], ["C", 0.5, 0.3333, 0.1271], ["C", 0.6667, 0.6667, 0.1271], ["C", 0.8333, 0.0, 0.1271], ["C", 0.6667, 0.1667, 0.1271], ["C", 0.8333, 0.5, 0.1271], ["C", 0.0, 0.8333, 0.1271], ["C", 0.0, 0.3333, 0.1271], ["Si", 0.1667, 0.6667, 0.1695], ["Si", 0.3333, 0.0, 0.1695], ["Si", 0.1667, 0.1667, 0.1695], ["Si", 0.3333, 0.5, 0.1695], ["Si", 0.5, 0.8333, 0.1695], ["Si", 0.5, 0.3333, 0.1695], ["Si", 0.6667, 0.6667, 0.1695], ["Si", 0.8333, 0.0, 0.1695], ["Si", 0.6667, 0.1667, 0.1695], ["Si", 0.8333, 0.5, 0.1695], ["Si", 0.0, 0.8333, 0.1695], ["Si", 0.0, 0.3333, 0.1695], ["C", 1.0, 0.5, 0.1834], ["C", 0.1667, 0.8333, 0.1834], ["C", 0.0, 0.0, 0.1834], ["C", 0.1667, 0.3333, 0.1834], ["C", 0.3333, 0.6667, 0.1834], ["C", 0.3333, 0.1667, 0.1834], ["C", 0.5, 0.5, 0.1834], ["C", 0.6667, 0.8333, 0.1834], ["C", 0.5, 1.0, 0.1834], ["C", 0.6667, 0.3333, 0.1834], ["C", 0.8333, 0.6667, 0.1834], ["C", 0.8333, 0.1667, 0.1834], ["Si", 1.0, 0.5, 0.2259], ["Si", 0.1667, 0.8333, 0.2259], ["Si", 0.0, 0.0, 0.2259], ["Si", 0.1667, 0.3333, 0.2259], ["Si", 0.3333, 0.6667, 0.2259], ["Si", 0.3333, 0.1667, 0.2259], ["Si", 0.5, 0.5, 0.2259], ["Si", 0.6667, 0.8333, 0.2259], ["Si", 0.5, 1.0, 0.2259], ["Si", 0.6667, 0.3333, 0.2259], ["Si", 0.8333, 0.6667, 0.2259], ["Si", 0.8333, 0.1667, 0.2259], ["C", 0.1667, 0.6667, 0.2401], ["C", 0.3333, 0.0, 0.2401], ["C", 0.1667, 0.1667, 0.2401], ["C", 0.3333, 0.5, 0.2401], ["C", 0.5, 0.8333, 0.2401], ["C", 0.5, 0.3333, 0.2401], ["C", 0.6667, 0.6667, 0.2401], ["C", 0.8333, 0.0, 0.2401], ["C", 0.6667, 0.1667, 0.2401], ["C", 0.8333, 0.5, 0.2401], ["C", 0.0, 0.8333, 0.2401], ["C", 0.0, 0.3333, 0.2401], ["H", 0.1667, 0.6667, 0.2641], ["H", 0.3333, 0.0, 0.2641], ["H", 0.1667, 0.1667, 0.2641], ["H", 0.3333, 0.5, 0.2641], ["H", 0.5, 0.8333, 0.2641], ["H", 0.5, 0.3333, 0.2641], ["H", 0.6667, 0.6667, 0.2641], ["H", 0.8333, 0.0, 0.2641], ["H", 0.6667, 0.1667, 0.2641], ["H", 0.8333, 0.5, 0.2641], ["H", 0.0, 0.8333, 0.2641], ["H", 0.0, 0.3333, 0.2641], ["Si", 0.5658, 0.041, 0.8907], ["N", 0.1416, 0.0115, 0.7048], ["N", 0.8565, 0.2069, 0.9605], ["N", 0.6586, 0.826, 0.9629], ["Si", 0.6204, 0.7053, 0.8324], ["Si", 0.3156, 0.2925, 0.9464], ["Si", 0.2807, 0.0873, 0.8915], ["N", 0.6396, 0.6959, 0.7031], ["N", 0.9016, 0.4664, 0.8716], ["Si", 0.2128, 0.7167, 0.7395], ["N", 0.8708, 0.3332, 0.8121], ["N", 0.1066, 0.5348, 0.7338], ["N", 0.4912, 0.9762, 0.6581], ["N", 0.5556, 0.9102, 0.715], ["N", 0.6671, 0.8578, 0.758], ["Si", 0.2507, 0.4224, 0.8298], ["N", 0.2719, 0.8272, 0.7081], ["Si", 0.7277, 0.3606, 0.8871], ["Si", 0.3126, 0.8269, 0.6701], ["Si", 0.0191, 0.93, 0.8856], ["N", 0.0465, 0.3331, 0.9095], ["N", 0.0565, 0.7227, 0.7513], ["N", 0.6201, 0.4119, 0.806], ["N", 0.374, 0.0559, 0.8182], ["N", 0.7185, 0.7427, 0.9123], ["N", 0.1192, 0.2996, 0.8035], ["N", 0.765, 0.7642, 0.8065], ["N", 0.9651, 0.938, 0.9612], ["Si", 0.8709, 0.1909, 0.7196], ["Si", 0.7107, 0.8747, 0.8929], ["N", 0.6988, 0.4791, 0.9085], ["N", 0.493, 0.5538, 0.6514], ["N", 0.7939, 0.6328, 0.6539], ["N", 0.8939, 0.1929, 0.858], ["Si", 0.5509, 0.4127, 0.8405], ["N", 0.1718, 0.3832, 0.6508], ["N", 0.8033, 0.4296, 0.7602], ["N", 0.2636, 0.9905, 0.7569], ["N", 0.786, 0.6379, 0.9617], ["Si", 0.4112, 0.109, 0.7784], ["Si", 0.5318, 0.9062, 0.7544], ["N", 0.3491, 0.2553, 0.7833], ["N", 0.646, 0.3294, 0.656], ["N", 0.1412, 0.4587, 0.853], ["N", 0.2901, 0.4692, 0.7611], ["Si", 0.6906, 0.2156, 0.7523], ["N", 0.8226, 0.5075, 0.7082], ["N", 0.1422, 0.9677, 0.9135], ["N", 0.4127, 0.0493, 0.8827], ["N", 0.4842, 0.4412, 0.9586], ["Si", 0.8074, 0.486, 0.6696], ["N", 0.3317, 0.5008, 0.7043], ["Si", 0.6606, 0.4289, 0.7298], ["N", 0.5521, 0.0222, 0.9607], ["Si", 0.4812, 0.2568, 0.6767], ["N", 0.1725, 0.3161, 0.961], ["N", 0.8308, 0.0487, 0.8052], ["N", 0.3443, 0.5318, 0.8986], ["N", 0.0554, 0.5062, 0.9611], ["N", 0.4392, 0.1094, 0.701], ["Si", 0.7538, 0.0372, 0.8396], ["N", 0.8623, 0.0144, 0.7067], ["Si", 0.8118, 0.9081, 0.7817], ["Si", 0.9297, 0.2301, 0.793], ["N", 0.3523, 0.7197, 0.9583], ["Si", 0.0479, 0.6688, 0.8747], ["Si", 0.6651, 0.6799, 0.6658], ["Si", 0.3608, 0.4005, 0.8852], ["N", 0.5554, 0.0576, 0.7713], ["Si", 0.3801, 0.6221, 0.7794], ["N", 0.9514, 0.4661, 0.6539], ["N", 0.3258, 0.1751, 0.6541], ["N", 0.9273, 0.7427, 0.8788], ["Si", 0.085, 0.879, 0.7684], ["Si", 0.2835, 0.9918, 0.7186], ["N", 0.7163, 0.8533, 0.6523], ["Si", 0.7463, 0.6343, 0.8884], ["Si", 0.949, 0.5458, 0.7374], ["N", 0.5944, 0.3006, 0.8589], ["N", 0.173, 0.7794, 0.8512], ["N", 0.692, 0.8615, 0.8545], ["Si", 0.4992, 0.5255, 0.7162], ["N", 0.315, 0.6778, 0.6549], ["N", 0.2833, 0.1279, 0.9624], ["N", 0.6711, 0.3286, 0.9619], ["Si", 0.9514, 0.3743, 0.8471], ["Si", 0.1765, 0.676, 0.9441], ["N", 0.5514, 0.2626, 0.7535], ["N", 0.0705, 0.8893, 0.8064], ["Si", 0.1717, 0.413, 0.7264], ["Si", 0.2202, 0.292, 0.7733], ["Si", 0.3278, 0.5282, 0.6665], ["N", 0.5803, 0.5223, 0.75], ["N", 0.6344, 0.5846, 0.8568], ["Si", 0.6937, 0.1914, 0.9471], ["N", 0.6091, 0.0517, 0.8522], ["Si", 0.7903, 0.7934, 0.9485], ["Si", 0.1343, 0.9589, 0.9503], ["N", 0.8682, 0.1657, 0.6525], ["N", 0.0151, 0.0091, 0.6518], ["Si", 0.8006, 0.4443, 0.7995], ["N", 0.9039, 0.0031, 0.8962], ["Si", 0.0318, 0.3397, 0.9481], ["N", 0.0192, 0.3144, 0.7015], ["N", 0.124, 0.2268, 0.7406], ["Si", 0.1805, 0.5068, 0.8916], ["N", 0.1837, 0.8657, 0.6539], ["N", 0.1602, 0.0344, 0.8608], ["N", 0.7131, 0.1896, 0.7123], ["Si", 0.5186, 0.3826, 0.7748], ["Si", 0.1998, 0.9306, 0.8345], ["Si", 0.9544, 0.1783, 0.8907], ["N", 0.3635, 0.7561, 0.7629], ["Si", 0.6825, 0.8573, 0.7191], ["Si", 0.166, 0.0151, 0.6666], ["N", 0.8608, 0.2109, 0.7572], ["Si", 0.0325, 0.051, 0.7273], ["N", 0.144, 0.6394, 0.9057], ["N", 0.9596, 0.9355, 0.7579], ["Si", 0.6566, 0.4698, 0.9464], ["Si", 0.528, 0.8579, 0.9467], ["Si", 0.4952, 0.1181, 0.8469], ["N", 0.9115, 0.5957, 0.816], ["Si", 0.0023, 0.3389, 0.6651], ["Si", 0.9088, 0.7425, 0.8156], ["N", 0.1507, 0.8115, 0.9615], ["N", 0.3308, 0.2613, 0.9076], ["N", 0.6926, 0.2049, 0.9081], ["N", 0.5303, 0.3966, 0.701], ["N", 0.4386, 0.6098, 0.8142], ["N", 0.3645, 0.3679, 0.8476], ["Si", 0.5613, 0.0505, 0.694], ["N", 0.5817, 0.9068, 0.9091], ["Si", 0.8663, 0.0111, 0.6654]]}, "definitions": "The barrier for holes is the channel's valence edge less the insulator's, and that for electrons is the insulator's conduction edge less the channel's. By our own rule, the glass's valence edge passes over one filled level for every 20 anions, which in oxides usually puts it 0.2 to 0.7 eV under the highest, and with nitrogen can put it further. Its conduction edge passes over up to as many empty levels that are spread over fewer than ten atoms.", "run_times": ["r²SCAN and HSE06 on the channel's crystal (8 atoms): 8 s on 16 vCPUs (Intel Xeon).", "melt, quench and vibrations of the glass with PET-MAD, 6 runs (133 atoms): 1,193 to 2,616 s each on 4 vCPUs (AMD EPYC, Intel Xeon).", "r²SCAN relaxation of the glass in the DFT code, 4 runs (133 atoms): 79 to 290 s each on 16 vCPUs (AMD EPYC, Intel Xeon).", "levels of the glass in the DFT code, once with HSE06 and twice with dielectric-dependent PBE0, 4 runs (133 atoms): 159 to 554 s each on 16 vCPUs (AMD EPYC).", "r²SCAN relaxation of the glass in the DFT code, with no result, 2 runs: 426 to 489 s each on 16 vCPUs (AMD EPYC, Intel Xeon).", "melt and quench of the insulator on the channel with PET-MAD, 10 runs (302 atoms): 826 to 3,247 s each on 16 vCPUs (AMD EPYC, Intel Xeon).", "r²SCAN relaxation of the stack in the DFT code, 10 runs (398 atoms): 139 to 497 s each on 16 vCPUs (AMD EPYC, Intel Xeon)."]}